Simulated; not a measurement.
{"formula": "Ag2CdSiS4", "space_group": "I-42m", "property": "elastic stiffness", "method": {"name": "r²SCAN, from the stresses under strains of about 1% with the atoms relaxed, at 0 K", "program": "dft", "known_error": "In our tests of r²SCAN on semiconductors and insulators without moments, the bulk modulus was typically 6% from the measured one (167 crystals), and the shear modulus 4%, mostly too high (57)."}, "notes": ["The constants are the independent ones, in Voigt's notation, with x along a and y in the plane of a and b.", "The first three moduli are a polycrystal's, as Hill's means of Reuss's and Voigt's bounds, and they give the sound speeds and the Debye temperature. The hydrostatic bulk modulus is a single crystal's, in the limit of zero pressure. The minimum conductivity is Cahill's estimate of what vibrations alone would carry in the same solid fully disordered, at high temperature, and isn't the crystal's.", "An elastically stable crystal can still have unstable vibrations.", "The remaining notes are on the crystal's structure and ground state.", "r²SCAN puts Cu's and Ag's filled d levels too high, so such a compound's gap is typically 0.6 to 1.1 eV too narrow, and can close."], "caution": "The crystal's structure or ground state is in some doubt; see the notes after the results.", "values": {"bulk_modulus_GPa": 63.9, "shear_modulus_GPa": 16.9, "young_modulus_GPa": 46.7, "poisson_ratio": 0.38, "elastically_stable": true, "elastic_constants_GPa": {"C11": 79.8, "C12": 57.8, "C13": 54.9, "C33": 80.2, "C44": 19.6, "C66": 25.3}, "density_g_per_cm3": 4.51, "hydrostatic_bulk_modulus_GPa": 63.9, "bulk_modulus_bounds_GPa": [63.9, 63.9], "shear_modulus_bounds_GPa": [16.2, 17.7], "universal_anisotropy_index": 0.47, "bulk_over_shear_modulus": 3.77, "young_moduli_along_x_y_z_GPa": [32.5, 32.5, 36.4], "linear_compressibilities_along_x_y_z_per_TPa": [5.05, 5.05, 5.55], "longitudinal_sound_speed_km_per_s": 4.38, "transverse_sound_speed_km_per_s": 1.94, "mean_sound_speed_km_per_s": 2.19, "debye_temperature_K": 231, "minimum_lattice_thermal_conductivity_W_per_m_K": 0.58}, "structure": {"cell": {"a": 5.548, "c": 11.576}, "sites": [["Ag", "4d", 0, 0.5, 0.25], ["Cd", "2a", 0, 0, 0], ["Si", "2b", 0, 0, 0.5], ["S", "8i", 0.2173, 0.2173, 0.3884]], "relaxed_in": "r²SCAN", "starting_structure": "a calculated one, made by putting other elements into a structure from the Materials Project or the Crystallography Open Database and relaxing it with the learned potential PET-OMat"}, "ground_state": {"method": "r²SCAN", "program": "dft", "energy_above_hull_meV_per_atom": 14, "magnetic_order": "none"}, "notes_on_the_results": {"notes": ["The remaining notes are on the crystal's structure and ground state.", "The crystal lies 14 meV per atom above another structure of this formula, one built by analogy with a form of Li₂CdSiS₄, in space group Pmn2_1."]}, "run_times": {"this_property": ["r²SCAN relaxation in a fixed cell for the elastic constants, 2 runs (8 atoms, 147 k-points, 5 steps): 14 to 18 s each on 16 vCPUs (AMD EPYC).", "r²SCAN relaxation in a fixed cell for the elastic constants, 3 runs (8 atoms, 147 k-points): from 16 s (2 steps) to 42 s (6 steps) on 4 vCPUs (AMD EPYC), summing to 84 s.", "Together these used 14 vCPU-minutes."]}}